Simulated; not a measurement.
{"formula": "Ti4Ta2C3Sb3", "space_group": "C2/c", "property": "Mössbauer parameters", "of": {"nucleus": "121Sb"}, "method": {"name": "r²SCAN", "program": "dft", "known_error": "In our tests its isomer shifts missed 16 measured ones by 0.5 mm/s on average, and its quadrupole couplings missed 83 measured ones of various elements, three of them Sb's, by 10% in the median."}, "notes": ["The parameters are for atoms at rest. Velocities are for the γ ray of 37.13 keV. The coupling is eQVzz, for the ground level's tabulated quadrupole moment Q of −543 mb (Stone, IAEA, INDC(NDS)-0833, 2021). A site's number counts its element's sites in the structure's order.", "The isomer shift is against InSb, from the density at the nucleus by a straight line that is fitted to the measured shifts of 16 sites. In our tests that line put InSb itself at +0.47 mm/s, and not at zero. How well it ranks similar crystals hasn't been tested.", "Spin–orbit coupling is left out, which can move the gradients at and beside Ta and Sb. In our tests it moved some heavy elements' by next to nothing, and Bi's in Bi₂Se₃ by over half."], "values": {"sites": {"Sb1": {"isomer_shift_mm_per_s": 0.49, "quadrupole_coupling_mm_per_s": 8.43, "Vzz_1e21_V_per_m2": -19.2, "asymmetry": 0.19, "Vzz_axis": "at 41° to its shortest bond (to Ti)"}, "Sb2": {"isomer_shift_mm_per_s": 0.38, "quadrupole_coupling_mm_per_s": 8.77, "Vzz_1e21_V_per_m2": -20.0, "asymmetry": 0.19, "Vzz_axis": "at 41° to its shortest bond (to Ti)"}}, "mean_isomer_shift_mm_per_s": 0.42}, "structure": {"cell": {"a": 9.91, "b": 5.724, "c": 13.292, "beta": 104.4}, "sites": [["Ti", "8f", 0.1111, 0.0792, 0.0836], ["Ti", "8f", 0.2201, 0.0856, 0.4165], ["Ta", "8f", 0.0578, 0.4148, 0.9178], ["C", "4c", 0.25, 0.25, 0], ["C", "8f", 0.084, 0.2483, 0.5], ["Sb", "4e", 0, 0.9216, 0.25], ["Sb", "8f", 0.169, 0.4144, 0.2497]], "relaxed_in": "r²SCAN", "starting_structure": "a calculated one from the Open Quantum Materials Database"}, "ground_state": {"method": "r²SCAN", "program": "dft", "energy_above_hull_meV_per_atom": 62, "magnetic_order": "none"}, "notes_on_the_results": {"notes": ["By Löwdin's projections, Sb1's valence shell holds 1.60 s and 3.62 p electrons, of which the p orbital along the axis of Vzz holds 1.35 electrons, and the two across it 1.14 each on average; Sb2's valence shell holds 1.60 s and 3.61 p electrons, of which the p orbital along the axis of Vzz holds 1.35 electrons, and the two across it 1.13 each on average. These counts move charge from anions to cations, so they compare only between sites with like neighbours, and to about 0.03 electron. In our tests such counts followed large changes of a gradient, but not always those of about 10%. In a few test crystals an s electron was worth about −19 mm/s of shift, and a p electron +1."]}, "run_times": {"this_property": ["r²SCAN single point with electric field gradients, 2 runs (24 atoms): 27 s (240 k-points) and 46 s (540 k-points) on 16 vCPUs (Intel Xeon).", "r²SCAN single point (24 atoms, 300 k-points): 49 s on 16 vCPUs (Intel Xeon).", "Together these used 33 vCPU-minutes."]}}